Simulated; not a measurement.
{"formula": "HgS", "space_group": "P6_3/m", "property": "refractive index and optical absorption", "method": {"name": "r²SCAN+rVV10 by independent particles, moved to HSE06's gap, without excitons, local fields, phonons or spin–orbit coupling", "program": "dft"}, "caution": "Some of these results are doubtful; see the notes after them.", "structure": {"cell": {"a": 10.221, "c": 4.07}, "sites": [["Hg", "6h", 0.0651, 0.3706, 0.25], ["S", "6h", 0.0975, 0.6749, 0.25]], "relaxed_in": "r²SCAN+rVV10", "starting_structure": "a calculated one from the Alexandria database"}, "values": {"refractive_index_at_589_nm": null, "onset_of_direct_absorption_at_1_per_μm_eV": null}, "ground_state": {"method": "r²SCAN+rVV10", "program": "dft", "energy_above_hull_meV_per_atom": 139, "magnetic_order": "none"}, "notes_on_the_results": {"notes": ["The unshifted direct gap is under 0.15 eV. The dipoles grow as one over that gap, and a shift doesn't shrink them, so the absorption near the edge can be far too high. So none of the figures in these notes is given as a value.", "Optical spectrum by independent particles, in the DFT code with r²SCAN+rVV10, without excitons, local fields, phonons or spin–orbit coupling. Every transition is moved up by 0.60 eV, which makes the least direct gap 0.65 eV, as in HSE06. That is also its band gap.", "The transition across r²SCAN+rVV10's least direct gap, at Γ, is allowed: its Kane energy 2|p|²/m is 2.31 eV, as a mean over polarisations (0.00 across c and 6.9 along c).", "Averaged over polarisations, absorption reaches 1 per μm (10⁴ cm⁻¹) at 0.65 eV, which is at the band gap of 0.65 eV, and 10 per μm at 2.35 eV. At 589 nm (2.10 eV) it is 8.2 per μm.", "Some polarisation reaches 1 per μm at 0.65 eV, and at 1.24 eV all of them do, a spread of 0.59 eV. By axis, it is first reached at 1.24 eV across c and 0.65 eV along c.", "Up to 8 eV, the mean ε₂ has peaks of 3.6 at 0.8 eV and 7.9 at 4.8 eV.", "With the ions held, the mean permittivity is 7.73 in the static limit, for a long-wave index of 2.78 and a birefringence of 0.843. At 589 nm the mean refractive index is 2.59 (2.68 across c and 2.43 along c), with a birefringence of 0.250. That photon's energy lies above the direct gap, so the index there is the real part of a complex one, and can change fast with the wavelength. The mean index doesn't rise from 656 nm to 486, where it is 2.60 and 2.57, so it has no Abbe number.", "Sunlight (AM1.5G) offers 61.1 mA/cm² above the band gap of 0.65 eV, of which a film 500 nm thick on a mirror, with no reflection at its front, absorbs 60.7. With only the radiative loss of a perfect absorber with that gap, the film's efficiency would be 21.1%.", "The shift exceeds the gap that it corrects, so the strength of the absorption near the edge is uncertain. Local fields would lower the index and the absorption most for light polarised perpendicular to its chains. If p, d or f levels of Hg form a band edge, spin–orbit coupling mixes them, which can shrink the spread between polarisations.", "The remaining notes are on the crystal's structure and ground state.", "The crystal lies 139 meV per atom above another structure of this formula, a measured one (COD 9012082) in space group P3_221.", "In r²SCAN+rVV10, a gap as narrow as this crystal's is often half the real one, or less."], "on_the_method": {"known_error": "Our tests don't cover a spectrum that fails its checks."}}, "run_times": {"this_property": ["HSE06 single point with band energies, 2 runs (12 atoms, 63 k-points): 33 s (bands at 3 k-points) and 41 s (bands at 1 k-point) on 16 vCPUs (AMD EPYC).", "r²SCAN+rVV10 single point with independent-particle optics, 2 runs (12 atoms, 275 k-points): 16 s (1 k-point for the optics, 17 empty bands) and 6.6 min (65 empty bands) on 16 vCPUs (AMD EPYC).", "Together these used 2.2 vCPU-hours."]}}